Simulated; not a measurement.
{"formula": "Sr2Ag4Zn3Al", "space_group": "P-4m2", "property": "orbital make-up of the electronic states", "method": {"name": "r²SCAN, with Löwdin's projections of the states", "program": "our DFT code", "known_error": "In our tests on 61 crystals, our DFT code and VASP agreed within 0.05 eV on a centre and 1 point on a share nine times in ten, but another choice of orbitals often changes a share by 10 to 60% of itself, and typically moves a centre by 0.1 eV, or by 0.3 for an early metal's d and 0.7 for a metal's p."}, "notes": ["Our DFT code projects the states on free atoms' orbitals, made orthogonal by Löwdin's method, and our own script averages over energy, so counts and shares are approximate.", "A shell's centre is the mean energy of the middle 80% of its filled states, over all its element's atoms, and its marks are the means around their 10% and 90% points. Its count includes its share of the bonds, so a formally empty shell has one too.", "In our tests against measurement (in arXiv:1505.05245 and arXiv:2007.11150), r²SCAN put the d states of Zn and Cd 1.6 to 3.2 eV too high.", "Energies are from the Fermi level, and states are counted down to −12 eV, or −17 for Zn 3d and Al 3p. A shell may have gaps between its marks, so its centre is a mean and needn't be a level. Weight in a distant band can pull a mark far out, and the centre too.", "Densities of states are of both spins, and are converged to about 5%, except beside narrow peaks and in dips. Those at the Fermi level are averaged over about 0.1 eV, so beside a steep edge they take in its tail.", "The empty d shell of Sr is projected on for the shares, and not for the counts.", "The d shell of Sr is wide enough to take in part of the neighbours' states, so its weight at the Fermi level can be too high."], "caution": "Some of these results are doubtful; see the notes after them.", "structure": {"cell": {"a": 4.494, "c": 10.772}, "sites": [["Sr", "2g", 0, 0.5, 0.2479], ["Ag", "1a", 0, 0, 0], ["Ag", "1b", 0.5, 0.5, 0], ["Ag", "2g", 0, 0.5, 0.63], ["Zn", "1c", 0.5, 0.5, 0.5], ["Zn", "2g", 0, 0.5, 0.8725], ["Al", "1d", 0, 0, 0.5]], "relaxed_in": "r²SCAN", "starting_structure": "a calculated one from the Alexandria database"}, "values": {"filled_shells": {"Ag 4d": {"electrons_per_atom": 9.9, "centre_eV": -5.23, "lower_mark_eV": -6.2, "upper_mark_eV": -4.5}, "Zn 3d": {"electrons_per_atom": 10.0, "centre_eV": -7.52, "lower_mark_eV": -7.6, "upper_mark_eV": -7.0}, "Al 3p": {"electrons_per_atom": 3.0, "centre_eV": -2.31, "lower_mark_eV": -6.0, "upper_mark_eV": -0.3}}, "states_at_the_fermi_level_per_eV_per_atom": 0.43, "mean_states_per_eV_per_atom_in_ranges_from_the_fermi_level": {"−1.5 to 0 eV": 0.37, "−0.3 to 0 eV": 0.41, "0 to 0.3 eV": 0.5, "0 to 1.5 eV": 0.45}, "shares_at_the_fermi_level_percent": {"Sr 4d": 29, "Al 3p": 19, "Ag 4d": 4, "the rest": 48}, "states_at_the_fermi_level_per_eV_per_atom_of_its_element": {"Sr 4d": 0.62, "Ag 4d": 0.042, "Zn 3d": 0.005, "Al 3p": 0.82}}, "ground_state": {"method": "r²SCAN", "program": "our DFT code", "energy_above_hull_meV_per_atom": 56, "magnetic_order": "none"}, "notes_on_the_results": {"notes": ["Within 1.5 eV of the Fermi level the density of states, per eV and atom and averaged over about 0.1 eV, is highest (0.54) at +0.30 eV. Within 1.5 eV of the Fermi level it is lowest (0.29) at −1.45 eV.", "The rest of the states lies in shells that aren't named, such as most elements' outer s, or in no orbital, as between the atoms. At the Fermi level it is so large that the named shells are a poor description. Most metals' empty p shells aren't projected on, so their neighbours' counts and shares take in part of that weight."]}, "run_times": {"this_property": ["Our DFT code, r²SCAN single point with density of states, 2 runs (10 atoms, 256 k-points, 1,350-point k-mesh for the density of states): 54 to 66 s each on 16 vCPUs (Intel Xeon).", "Of these, the runs added for the analysis of the shells (methods run: r²SCAN) used 14 vCPU-minutes.", "Of these, the runs added for the analysis of the Fermi level (methods run: r²SCAN) used 18 vCPU-minutes.", "A calculation may also rest on runs that weren't added for it."]}}